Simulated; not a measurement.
{"material": "AlN with Ca on 8.33% of the cation sites and Ti on 8.33% of the cation sites, as a (0001) film at -3% biaxial strain", "wanted": "its permittivity, stiffness and piezoelectric constants", "series": ["AlN with 4 X on cation sites and 4 Ti on cation sites, in a cell of 48 formula units, as a film at -3% strain: the element X changes", "AlN with 4 Ca on cation sites and 4 Ti on cation sites, in a cell of 48 formula units, as a film: the strain changes", "AlN with 4 Ca on cation sites and 4 X on cation sites, in a cell of 48 formula units, as a film at -3% strain: the element X changes", "AlN with n Ca on cation sites and n Ti on cation sites, in a cell of 48 formula units, as a film at -3% strain: the number n changes"], "method": "Plane-wave PAW DFT in our DFT code, at 0 K, in a neutral periodic cell of 48 formula units, Al40Ca4Ti4N48, with a smooth cutoff centred at 570 eV (510 in HSE06). Structures were searched with the learned potential PET-MAD, and relaxed on the forces of r²SCAN+rVV10. The cations are in one fixed quasi-random arrangement. The film is a bulk cell with no surfaces, whose plane is held at this strain from the same composition's stress-free wurtzite phase (positive is tensile). Its height is free. Values in r²SCAN, PBEsol and LDA are each relaxed again in that functional, on its own lattice. Gaps are between the last filled and the first empty level on four k-points that include Γ, after a search for lower electronic states, and HSE06's are on the r²SCAN+rVV10 structures. Optical permittivities and Born charges are by perturbation theory, on k-points that our DFT code refines. The ions' harmonic response, the stiffness and the Berry phases are by finite differences on the k-point (¼, ¼, ¼).", "definitions": "Permittivities are relative and at fixed strain, stiffnesses are at fixed field, and piezoelectric constants are the proper ones. All are those of one domain, with no part from moving walls, hopping defects or a change of phase. Axis 3 is c, from a cation to the anion that it bonds along c, and the tensors are averaged about it. d33f = e33/C33 and e31f = e31 − e33·C13/C33 are a clamped film's, kt² = e33²/(e33² + ε₀·ε33·C33), and the sound speed is the longitudinal one at open circuit. Stiffnesses are the slopes of the stress in the strained state, and C13 is that of σ3. The effective polar frequency is that at which one vibration with all the Born charges' strength would give the ions' part of the permittivity. The shifts are means along axis 3, for a field or a strain along it, and linearity is tested only there. Coordinations are Hoppe's effective ones.", "known_errors": ["Mean errors of r²SCAN+rVV10 against measurements at room temperature, with marks that were set beforehand: undoped wurtzites' stiffness, 5% on 15 values (mark 10%); undoped wurtzites' piezoelectric constants, 17% on 6 values (mark 20%); undoped wurtzites' static permittivity, 8% on 5 values (mark 15%); AlScN's stiffness, 5% on 14 values (mark 10%) and 8% on 6 changes with doping (mark 50%); AlScN's piezoelectric constants e, 10% on 11 values (mark 20%) and 22% on 2 changes with doping (mark 50%); AlScN's piezoelectric constants d, 13% on 7 values (mark 30%); d33 in wurtzite alloys other than AlScN, 57% on 4 values (mark 30%), which misses; their gain in d33, 37% on 6 changes with doping (mark 50%); AlN alloys' coupling, 36% on 7 values (mark 30%) and 65% on 2 changes with doping (mark 50%), which misses; AlN alloys' sound speed, 6% on 5 values (mark 7%) and 20% on 3 changes with doping (mark 50%); AlN alloys' static permittivity, 19% on 8 values (mark 20%); wurtzites' optical permittivity, 12% on 11 values (mark 10%) and 37% on 5 changes with doping (mark 50%), which misses.", "For AlN and its alloys alone, the sizes were off by these amounts: static permittivity −35 to +15% (9 values); constants e −13 to +24% (14 values); constants d −22 to +28% (9 values); coupling −4 to +94% (7 values); stiffness −16 to +14% (19 values); optical permittivity −6 to −3% (3 values).", "Most alloys' measured values are films' or resonators', and laboratories differ by up to about half, so that error may not all be the method's. Strained films, GaN's piezoelectric constants and hosts other than AlN, GaN and ZnO weren't checked against measurements.", "Against denser k-meshes, in three alloys, the semilocal permittivities, stiffnesses and e33 moved by 0.2% at most, and the shears' e by under 2%.", "In 8 polar cells VASP, along our DFT code's patterns of shifts, differed on average by 12.6% in the ions' part of ε33, 1.2% in e33 and 0.3% in C33.", "In 12 nitride alloys, the standard deviation between two or three quasi-random arrangements was 0 to 8% in e33, 1 to 12% in d33f and 0 to 5% in ε33."], "phases": {"wurtzite": {"static_permittivity_33": {"r²SCAN+rVV10": 10.78, "r²SCAN": 10.85, "PBEsol": 11.57, "LDA": 11.29}, "static_permittivity_11": {"r²SCAN+rVV10": 8.65, "r²SCAN": 8.66, "PBEsol": 9.26, "LDA": 9.09}, "optical_permittivity_33": {"r²SCAN+rVV10": 5.0, "r²SCAN": 4.98, "PBEsol": 5.48, "LDA": 5.4}, "optical_permittivity_11": {"r²SCAN+rVV10": 4.68, "r²SCAN": 4.66, "PBEsol": 5.11, "LDA": 5.05}, "e33_C_per_m2": {"r²SCAN+rVV10": 1.04, "r²SCAN": 1.0, "PBEsol": 1.12, "LDA": 1.18}, "e31_C_per_m2": {"r²SCAN+rVV10": -0.67, "r²SCAN": -0.66, "PBEsol": -0.69, "LDA": -0.72}, "e15_C_per_m2": {"r²SCAN+rVV10": -0.55, "r²SCAN": -0.53, "PBEsol": -0.57, "LDA": -0.59}, "d33f_pm_per_V": {"r²SCAN+rVV10": 2.8, "r²SCAN": 2.7, "PBEsol": 3.24, "LDA": 3.27}, "e31f_C_per_m2": {"r²SCAN+rVV10": -1.02, "r²SCAN": -0.99, "PBEsol": -1.09, "LDA": -1.14}, "thickness_coupling_kt2_percent": {"r²SCAN+rVV10": 3.0, "r²SCAN": 2.7, "PBEsol": 3.4, "LDA": 3.7}, "C33_GPa": {"r²SCAN+rVV10": 372, "r²SCAN": 371, "PBEsol": 346, "LDA": 362}, "C11_GPa": {"r²SCAN+rVV10": 378, "r²SCAN": 378, "PBEsol": 351, "LDA": 367}, "C12_GPa": {"r²SCAN+rVV10": 174, "r²SCAN": 171, "PBEsol": 167, "LDA": 176}, "C13_GPa": {"r²SCAN+rVV10": 125, "r²SCAN": 122, "PBEsol": 122, "LDA": 130}, "C44_GPa": {"r²SCAN+rVV10": 86, "r²SCAN": 87, "PBEsol": 78, "LDA": 81}, "sound_speed_along_c_km_per_s": {"r²SCAN+rVV10": 10.56, "r²SCAN": 10.54, "PBEsol": 10.23, "LDA": 10.36}, "gap_eV": {"r²SCAN+rVV10": 1.96, "r²SCAN": 1.97, "PBEsol": 1.7, "LDA": 1.67, "HSE06": 2.91}, "lattice_constants_A": {"r²SCAN+rVV10": [3.085, 5.132], "r²SCAN": [3.088, 5.138], "PBEsol": [3.092, 5.139], "LDA": [3.067, 5.097]}, "what_explains_them_in_r²SCAN+rVV10": {"c_over_a": 1.664, "mean_u": 0.3756, "least_and_most_buckling_of_a_column_A": [0.38, 0.74], "volume_per_cation_site_A3": 21.14, "density_g_per_cm3": 3.442, "by_element": {"Al": {"coordination": 3.9, "bond_A": 1.871, "bader_charge_e": 2.5, "born_charge_11_33_e": [2.57, 2.71], "shift_against_N_pm_per_MV_per_cm": 0.22, "shift_against_N_pm_per_percent_of_strain": 0.62}, "Ca": {"coordination": 4.0, "bond_A": 2.211, "bader_charge_e": 1.41, "born_charge_11_33_e": [2.23, 2.39], "shift_against_N_pm_per_MV_per_cm": 0.19, "shift_against_N_pm_per_percent_of_strain": 2.19}, "Ti": {"coordination": 4.0, "bond_A": 1.915, "bader_charge_e": 2.04, "born_charge_11_33_e": [3.5, 3.84], "shift_against_N_pm_per_MV_per_cm": 0.33, "shift_against_N_pm_per_percent_of_strain": 1.47}, "N": {"coordination": 3.7, "bond_A": 1.88, "bader_charge_e": -2.37, "born_charge_11_33_e": [-2.62, -2.78]}}, "mean_stress_in_the_plane_GPa": -12.9, "effective_polar_frequency_11_33_per_cm": [659, 579], "ions'_part_of_the_permittivity_33": {"linear": 5.78, "between fields of ±1 MV/cm": 5.78}, "with_the_ions_clamped": {"e33_C_per_m2": -0.65, "C33_GPa": 475}, "ions'_part_of_e33_C_per_m2": {"linear": 1.69, "between strains of ±0.5%": 1.69}}}}, "changes": {"from": "AlN with Ca on 8.33% of the cation sites and Ti on 8.33% of the cation sites, as a (0001) film at 0% biaxial strain", "the wurtzite phase's static permittivity along c": {"r²SCAN+rVV10": -0.53, "r²SCAN": -0.52, "PBEsol": -0.61, "LDA": -0.59, "methods_agree_on_the_sign": "yes"}, "the wurtzite phase's e33, in C/m²": {"r²SCAN+rVV10": -0.63, "r²SCAN": -0.62, "PBEsol": -0.66, "LDA": -0.69, "methods_agree_on_the_sign": "yes"}, "the wurtzite phase's d33 with its plane clamped, in pm/V": {"r²SCAN+rVV10": -2.82, "r²SCAN": -2.75, "PBEsol": -3.33, "LDA": -3.32, "methods_agree_on_the_sign": "yes"}, "the wurtzite phase's thickness coupling kt², in %": {"r²SCAN+rVV10": -5.6, "r²SCAN": -5.4, "PBEsol": -6.4, "LDA": -6.8, "methods_agree_on_the_sign": "yes"}, "the wurtzite phase's C33, in GPa": {"r²SCAN+rVV10": 74, "r²SCAN": 73, "PBEsol": 74, "LDA": 79, "methods_agree_on_the_sign": "yes"}}, "r²SCAN+rVV10_structure_of_the_wurtzite_phase": {"cell_A": [[9.254, 0.0, 0.0], [0.0, 10.685, 0.0], [0.0, 0.0, 10.264]], "fractional_positions": {"Al": "0.0000 0.9993 0.9982; 0.1654 0.2479 0.9953; 0.0013 0.1639 0.2482; 0.1604 0.4074 0.2529; 0.9987 0.9990 0.5000; 0.1638 0.2520 0.4988; 0.9975 0.1660 0.7474; 0.1626 0.4107 0.7444; 0.0053 0.5008 0.9936; 0.1592 0.7536 0.0082; 0.9984 0.6669 0.2568; 0.1630 0.9228 0.2500; 0.9964 0.5019 0.5068; 0.1591 0.7542 0.4988; 0.9994 0.6683 0.7475; 0.1584 0.9162 0.7554; 0.3318 0.9957 0.9925; 0.5008 0.2550 0.0040; 0.3320 0.1694 0.2425; 0.5030 0.4083 0.2494; 0.4998 0.2491 0.4935; 0.3326 0.1586 0.7543; 0.3277 0.4938 0.0190; 0.5027 0.7476 0.0051; 0.5036 0.9252 0.2570; 0.5046 0.7527 0.4996; 0.5009 0.9128 0.7513; 0.8320 0.2556 0.9897; 0.6675 0.1633 0.2566; 0.6697 0.9979 0.5023; 0.8348 0.2469 0.5007; 0.6650 0.1662 0.7399; 0.8361 0.4180 0.7494; 0.6686 0.5021 0.9989; 0.8390 0.7493 0.9924; 0.8362 0.9209 0.2576; 0.6730 0.5007 0.5034; 0.8370 0.7526 0.5053; 0.6733 0.6701 0.7456; 0.8391 0.9154 0.7470", "Ca": "0.3323 0.0100 0.5071; 0.5000 0.4056 0.7550; 0.3319 0.6675 0.7696; 0.6667 0.0070 0.9930", "Ti": "0.3296 0.6695 0.2313; 0.3294 0.4974 0.4827; 0.8377 0.4142 0.2487; 0.6727 0.6709 0.2530", "N": "0.9971 0.0021 0.1844; 0.1615 0.2491 0.1799; 0.9995 0.1662 0.4345; 0.1489 0.4161 0.4334; 0.9997 0.0044 0.6848; 0.1658 0.2449 0.6870; 0.9972 0.1673 0.9349; 0.1706 0.4159 0.9348; 0.0041 0.5020 0.1840; 0.1550 0.7544 0.1931; 0.9954 0.6623 0.4384; 0.1451 0.9094 0.4260; 0.0013 0.4994 0.6905; 0.1470 0.7603 0.6786; 0.0053 0.6638 0.9365; 0.1628 0.9144 0.9442; 0.3339 0.9997 0.1873; 0.5059 0.2452 0.1882; 0.3291 0.1999 0.4178; 0.5140 0.4180 0.4347; 0.3282 0.9926 0.7212; 0.4929 0.2188 0.6682; 0.3358 0.1691 0.9423; 0.4964 0.4246 0.9745; 0.3292 0.4899 0.2082; 0.5080 0.7566 0.1920; 0.3324 0.6743 0.4280; 0.5192 0.9085 0.4332; 0.3105 0.4897 0.6560; 0.5198 0.7550 0.6769; 0.3287 0.6627 0.9997; 0.4806 0.8973 0.9318; 0.6717 0.0008 0.2089; 0.8329 0.2487 0.1831; 0.6702 0.1672 0.4395; 0.8357 0.4145 0.4356; 0.6712 0.9977 0.6924; 0.8348 0.2530 0.6840; 0.6626 0.2015 0.9177; 0.8373 0.4231 0.9389; 0.6688 0.5008 0.1898; 0.8385 0.7525 0.1859; 0.6729 0.6648 0.4366; 0.8352 0.9152 0.4424; 0.6882 0.5097 0.6807; 0.8370 0.7506 0.6873; 0.6680 0.6664 0.9389; 0.8566 0.9050 0.9264"}}, "run_times": ["one phase's search with PET-MAD, and its r²SCAN+rVV10 relaxations in our DFT code, 2 runs (96 atoms): 167 to 256 s each on 8 vCPUs (AMD EPYC).", "one phase's r²SCAN+rVV10 relaxations in our DFT code as a clamped film, with starts and steps from PET-MAD (96 atoms): 91 s on 8 vCPUs (AMD EPYC).", "r²SCAN+rVV10 relaxations and responses to fields and strains, for 1 phase, in our DFT code (96 atoms): 599 s on 16 vCPUs (AMD EPYC).", "the phases relaxed again in r²SCAN, in our DFT code, with steps from PET-MAD (96 atoms): 107 s on 8 vCPUs (Intel Xeon).", "r²SCAN relaxations and responses to fields and strains, for 1 phase, in our DFT code (96 atoms): 38 s on one H100.", "the phases relaxed again in PBEsol, in our DFT code, with steps from PET-MAD (96 atoms): 39 s on 8 vCPUs (AMD EPYC).", "PBEsol relaxations and responses to fields and strains, for 1 phase, in our DFT code (96 atoms): 36 s on one H100.", "the phases relaxed again in LDA, in our DFT code, with steps from PET-MAD (96 atoms): 47 s on 8 vCPUs (AMD EPYC).", "LDA relaxations and responses to fields and strains, for 1 phase, in our DFT code (96 atoms): 29 s on one H100.", "HSE06 single points in our DFT code, with a search for lower electronic states (96 atoms): 11 s on one H100."]}